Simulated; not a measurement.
{"formula": "Y6Sc2Al", "space_group": "P4_2/mnm", "property": "a calculation that gave no result", "of": {"calculation": "magnetocrystalline anisotropy", "settings": {"functional": "r2SCAN", "self-consistent": false}}, "method": {"name": "magnetocrystalline anisotropy, for the crystal as relaxed in r²SCAN", "program": "dft"}, "notes": ["The remaining notes are on the crystal's structure and ground state.", "r²SCAN can give a metal moments that are too large, or that the real one lacks, and can choose the wrong order."], "structure": {"cell": {"a": 9.998, "c": 5.309}, "sites": [["Y", "4f", 0.379, 0.379, 0], ["Y", "8i", 0.0385, 0.3109, 0], ["Sc", "4g", 0.2864, 0.7136, 0], ["Al", "2a", 0, 0, 0]], "relaxed_in": "r²SCAN", "starting_structure": "a calculated one from the Alexandria database"}, "ground_state": {"method": "r²SCAN", "program": "dft", "energy_above_hull_meV_per_atom": 87, "magnetic_order": "antiferromagnetic"}, "notes_on_the_results": {"notes": ["The anisotropy is not settled, since the spins' response to spin–orbit coupling could not be solved."]}, "run_times": {"this_calculation": ["r²SCAN single point with force-theorem magnetic anisotropy, stopped by an error (18 atoms, 108 k-points, spin-polarised): 2.2 min on 16 vCPUs (AMD EPYC)."]}}